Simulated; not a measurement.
{"formula": "BaSc2Te4", "space_group": "Pnma", "property": "point defect", "of": {"defect": "La on Ba's site"}, "method": {"name": "r²SCAN+rVV10 supercell at one k-point, searched from several starting structures in PBEsol, corrected for its size, and set against HSE06's band edges", "program": "VASP 6.6.1, with our DFT code for the band edges and the permittivity, and pydefect 0.10.1 for the correction"}, "notes": ["Charges from +1 to −1 were calculated, in a supercell of 84 atoms whose images lie 12.9 Å apart. There, at one mean-value k-point, away from Γ, VASP relaxed ten defect structures with PBEsol, and then, with r²SCAN+rVV10, the best at each charge that the defect held. A relaxation stops, often at its first step in the second functional, once it is predicted to gain under 4 meV more in the first or 8 meV in the second, and that gain is counted. One that runs out of steps may have up to 50 meV left. The size correction (after Kumagai and Oba) uses a static permittivity of 16 to 20 by axis.", "Only the nearest neighbours are listed, so longer bonds may be left out.", "The remaining notes are on the crystal's structure and ground state.", "Without spin–orbit coupling, a narrow gap in r²SCAN+rVV10 of a compound of Sb, Te, Hg or Tl can be too wide as well as too narrow.", "With spin–orbit coupling a gap in r²SCAN+rVV10 is usually too narrow, so it needn't be nearer the real one than the gap without."], "caution": "Some of these results are doubtful; see the notes after them.", "values": {"host_band_gap_eV": 1.04, "stable_charges": [1, 0], "transition_levels": [{"charges": "+1/0", "above_valence_band_eV": 1.02, "below_conduction_band_eV": 0.02, "kind": "shallow donor"}], "formation_energy_with_fermi_level_at_valence_band_top_eV": {"+1": -0.87, "0": 0.15}, "formation_energy_with_fermi_level_in_mid_gap_eV": -0.35, "growth_for_these_energies": {"favours_the_defect": "most", "chemical_potentials_from_elements_at_0_K_eV": {"La": -2.01, "Ba": -2.42}, "in_equilibrium_with": ["solid Sc₅Te₆ (structure by analogy)", "solid La₃ScTe₆ (structure by analogy)"]}}, "structure": {"cell": {"a": 13.349, "b": 4.284, "c": 15.595}, "sites": [["Ba", "4c", 0.2374, 0.25, 0.1718], ["Sc", "4c", 0.0561, 0.25, 0.3904], ["Sc", "4c", 0.0804, 0.25, 0.9035], ["Te", "4c", 0.0882, 0.25, 0.5738], ["Te", "4c", 0.297, 0.25, 0.8502], ["Te", "4c", 0.3781, 0.25, 0.5264], ["Te", "4c", 0.4716, 0.25, 0.2845]], "relaxed_in": "r²SCAN+rVV10", "starting_structure": "a calculated one from the Materials Project"}, "ground_state": {"method": "r²SCAN+rVV10", "program": "our DFT code", "energy_above_hull_meV_per_atom": 0, "magnetic_order": "none"}, "notes_on_the_results": {"notes": ["Aligned by the mean electrostatic potential, HSE06's valence-band top lies 0.18 eV below r²SCAN+rVV10's, and its conduction-band bottom 0.20 eV above r²SCAN+rVV10's, whose gap is 0.65 eV with the supercell's settings. These values leave out spin–orbit coupling, which narrows the ground state's gap by 0.22 eV. Unless it is said below, a deep level stays put while those edges move, so its depth changes by that edge's shift.", "The level (+1/0) is shallow: no deeper state of its electron was found by a search that began in PBEsol, and a hydrogen-like model with a calculated band mass of 0.5 free-electron masses binds it by roughly 0.021 eV.", "At a charge of +1, it has 8 Te at 3.38 to 3.52 Å and 1 Sc at 4.19 Å, where Ba had 8 Te at 3.48 to 3.61 Å and 1 Sc at 4.18 Å.", "Where La has a partly filled d or f shell, its levels are less sure, since r²SCAN misplaces such a shell. At a charge of −1 the extra electrons spread widely from each of the search's usual starting structures that settled in PBEsol, whose conduction band lies too low. So four distorted starting structures were relaxed again at a k-point where that band lies 0.35 eV higher. None gave a settled structure with those electrons localised in the gap. A DX centre isn't ruled out.", "With the Fermi level less than 0.87 eV above the valence-band top its energy is below zero, so it would form until it had pushed the Fermi level back.", "The remaining notes are on the crystal's structure and ground state.", "The ground state's band edges weren't searched for again with spin–orbit coupling, so its gap with that may be too wide."], "on_the_method": {"known_error": "Twenty donors' levels were 0.15 eV from measured ones on average, but the seven deeper than 0.1 eV were 0.4 off and the worst 1.4; formation energies were 0.5 eV off for Schottky and Frenkel pairs, nearly all in halides, and a like calculation of neutral oxygen vacancies was 0.8 eV off."}}, "run_times": {"this_property": ["Our DFT code, r²SCAN single point, 2 runs (28 atoms): 23 s (12 k-points) and 91 s (60 k-points) on 4 vCPUs (Intel Xeon).", "Our DFT code, r²SCAN single point with band energies (28 atoms, 24 k-points, bands at 63 k-points): 4 s on one H100 GPU.", "Our DFT code, r²SCAN single point with band energies (28 atoms, 24 k-points, bands at 4 k-points): 67 s on 4 vCPUs (Intel Xeon Platinum 8375C).", "Our DFT code, HSE06 single point with band energies (28 atoms, 10 k-points, bands at 1 k-point): 4.8 min on 32 vCPUs (AMD EPYC).", "Our DFT code, r²SCAN single point with band energies (28 atoms, 24 k-points, bands at 4 k-points): 16 s on 16 vCPUs (AMD EPYC).", "Our DFT code, r²SCAN DFPT Γ-point phonons, permittivity and Born charges with their ground state (28 atoms, 60 k-points, further k-points of its own for the field's response): 9.6 min on 16 vCPUs (AMD EPYC).", "pydefect, finite-size charge corrections, 9 runs: 2 to 4 s each on 4 vCPUs, summing to 26 s.", "Its runs, timed or not, include those on the perfect crystal, and any on an element, but not those behind its hull of competing phases."]}}